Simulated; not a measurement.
{"material": "Pnma Nb₂C(100) on Pm-3n Mo₃Ge(100)", "family": "joints between two conductors", "design": {"substrate": "Mo3Ge", "film": "Nb2C", "fit": 1}, "method": "One abrupt interface between two stoichiometric slabs in vacuum, at 0 K, with the film strained to the substrate. Indices are on the axes of each space group's standard setting. Each crystal was relaxed beforehand in r²SCAN+rVV10 in VASP. The learned potential PET-MAD ranked its faces and endings, and with D3 chose the arrangement, and but for magnetic metals and some other magnets set the film's thinning and inner displacements and each slab's far face, which DFT holds as they are. r²SCAN+rVV10 in our DFT code (PAW, 480 eV, dipole correction) relaxed up to 6 Å on each side of the interface, and the same atoms of each slab alone, for up to three pairs of endings. The values are those of the pair with the highest work of separation less the cost of its two cuts, which is the potential's less what the bare slabs gain in DFT.", "check_against_measurements": {"summary": "The works were compared with published values for 30 pairs. The 6 pairs of solid elements, whose values rest on estimated surface energies, were 0.27 J/m² off (root mean square), but the 24 of a metal on a carbide, nitride or boride, mostly measured as liquid drops and then raised by 28% (the median by which the solid metals' calculated surface energies exceed their liquids' measured surface tensions), were 1.3 J/m² too high on average, and their differences hardly beat predicting none (1.15 against 1.26 J/m²). The work functions of 41 faces, nearly all of elements, were 0.31 eV off, and 0.11 eV too low on average. Works between other compounds, and the distance, are unchecked. About a fifth of the library was added after this comparison: most of its magnets, ordered alloys and semimetals, every crystal of over 24 atoms, and those with Pr, Nd or a noble gas.", "properties": {"work of separation": {"bar": "missed, with an error in a change of 1.18 J/m², against a bar of 0.45 and 1.44 for predicting no change", "least_change_taken_as_resolved": "1.45 J/m²"}, "contact potential": {"bar": "missed, with an error in a change of 0.41 eV, against a bar of 0.30 and 0.82 for predicting no change", "least_change_taken_as_resolved": "0.45 eV"}}}, "warnings": ["Nothing tests whether the two crystals would react, or whether this interface could be grown. Other faces, endings or oxygen contents can give very different values."], "substrate": {"formula": "Mo3Ge", "space_group": "Pm-3n", "lattice_lengths_A": [4.932, 4.932, 4.932], "face": "(100)", "cells_in_the_ending": 1, "outer_planes_before_relaxing": "Mo, Mo₂Ge at 1.2 Å, Mo at 2.5 Å", "bare_work_function_eV": 4.09}, "film": {"formula": "Nb2C", "space_group": "Pnma", "lattice_lengths_A": [10.951, 3.088, 4.964], "face": "(100)", "cells_in_the_ending": 1, "outer_planes_before_relaxing": "Nb, C at 0.9 Å, Nb at 1.7 Å, Nb at 2.7 Å", "note": "The lattice lengths are the unstrained crystal's, and the bare levels the strained film's.", "bare_work_function_eV": 3.62}, "fit": "5 cells of Nb₂C(100) on 3 of Mo₃Ge(100), with [001] along [010], in 73.0 Å² and 150 atoms; the film is strained by −0.7% and −4.2% in the plane and +1.8% along its normal", "values": {"work_of_separation_J_per_m2": 4.98, "shortest_distance_across_A": 2.18, "contact_potential_eV": -0.47}, "standard_errors": {"work_of_separation_J_per_m2": 0.02, "contact_potential_eV": 0.04}, "definitions": {"work_of_separation_J_per_m2": "The energy to part the interface into two relaxed slabs, with the film still strained.", "shortest_distance_across_A": "The shortest distance between an atom of the substrate and one of the film.", "contact_potential_eV": "The film's work function less the substrate's, on the bare faces that join.", "standard_errors": "Rough allowances for tied endings, a field in a slab, charge in r²SCAN's bands or a semimetal's gap on the k-mesh. They aren't statistical, and leave out the method's own error."}, "search": ["the learned potential PET-MAD, with D3's dispersion, relaxed 32 placings of 4 pairs of endings, and has a work of separation of 5.12 J/m² for this one", "Mo₃Ge ends, before relaxing and in one cell of its face, in Mo, Mo₂Ge at 1.2 Å, Mo at 2.5 Å", "Nb₂C ends, before relaxing and in one cell of its face, in Nb, C at 0.9 Å, Nb at 1.7 Å, Nb at 2.7 Å"], "other_endings": ["in the same DFT with Nb₂C ending in another arrangement of the same planes, which ranks 0.12 J/m² behind: contact potential −0.54 eV and work of separation 5.01 J/m² (its joined cell's furthest atom, of Mo, moved 0.76 Å)", "in the same DFT with Mo₃Ge ending in Mo₂Ge, Mo at 1.2 Å, Mo₂Ge at 2.5 Å, which ranks 0.96 J/m² behind: contact potential −1.01 eV and work of separation 4.04 J/m² (its joined cell's furthest atom, of Mo, moved 0.52 Å)", "another pair of endings ties with the first, in this ranking or in the potential's alone, so its values could have come first"], "bonding": "shortest distance across 2.18 Å (C–Mo, the film's atom first); contacts within 1.17 times their covalent radii and 0.7 Å of both atoms' shortest: C–Mo 4.1 per nm² at 2.18 Å, Nb–Ge 5.5 per nm² at 2.63–2.80 Å, Nb–Mo 8.2 per nm² at 2.83–2.95 Å", "structure": {"cell_A": [[4.932, 0.0, 0.0], [0.0, 14.795, 0.0], [0.0, 0.0, 40.96]], "symbols": "Mo Mo Ge Mo Mo Mo Ge Mo Mo Mo Ge Mo Mo Mo Ge Mo Mo Mo Ge Mo Mo Mo Ge Mo Mo Mo Ge Mo Mo Mo Ge Mo Mo Mo Ge Mo Mo Mo Ge Mo Mo Mo Ge Mo Mo Mo Ge Mo Mo Mo Ge Mo Mo Mo Ge Mo Mo Mo Ge Mo Nb C Nb Nb C Nb Nb C Nb Nb C Nb Nb C Nb Nb C Nb Nb C Nb Nb C Nb Nb C Nb Nb C Nb Nb C Nb Nb C Nb Nb C Nb Nb C Nb Nb C Nb Nb C Nb Nb C Nb Nb C Nb Nb C Nb Nb C Nb Nb C Nb Nb C Nb Nb C Nb Nb C Nb Nb C Nb Nb C Nb Nb C Nb Nb C Nb Nb C Nb Nb C Nb", "substrate_atoms": 60, "positions_from_the_learned_potential_A": [[1.24, 14.79, 6.93], [3.69, 0.0, 6.93], [2.47, 2.47, 6.72], [0.0, 2.47, 7.72], [2.47, 1.24, 9.15], [2.47, 3.7, 9.15], [0.0, 0.0, 9.21], [4.93, 2.47, 10.28], [1.23, 0.0, 11.56], [3.7, 0.0, 11.56], [2.47, 2.47, 11.56], [0.0, 2.43, 12.78], [2.46, 1.23, 14.01], [2.47, 3.69, 13.94], [4.92, 14.78, 14.05], [0.01, 2.48, 15.26], [1.24, 0.07, 16.49], [3.68, 0.08, 16.51], [2.48, 2.54, 16.43], [4.93, 2.95, 17.8], [1.24, 4.93, 6.93], [3.69, 4.93, 6.93], [2.47, 7.4, 6.72], [0.0, 7.4, 7.72], [2.47, 6.17, 9.15], [2.47, 8.63, 9.15], [0.0, 4.93, 9.21], [4.93, 7.4, 10.28], [1.23, 4.93, 11.56], [3.7, 4.93, 11.56], [2.47, 7.4, 11.56], [0.0, 7.43, 12.78], [2.47, 6.17, 13.94], [2.46, 8.64, 14.01], [4.93, 4.93, 13.89], [0.01, 7.39, 15.25], [1.24, 4.93, 16.2], [3.72, 4.93, 16.22], [2.48, 7.33, 16.43], [0.0, 6.89, 17.8], [1.24, 9.86, 6.93], [3.69, 9.86, 6.93], [2.47, 12.33, 6.72], [0.0, 12.33, 7.72], [2.47, 11.1, 9.15], [2.47, 13.56, 9.15], [0.0, 9.86, 9.21], [4.93, 12.33, 10.28], [1.23, 9.86, 11.56], [3.7, 9.86, 11.56], [2.47, 12.33, 11.56], [4.93, 12.33, 12.81], [2.46, 11.09, 14.08], [2.46, 13.57, 14.08], [4.93, 9.88, 14.04], [4.93, 12.33, 15.33], [1.23, 9.79, 16.49], [3.68, 9.78, 16.51], [2.47, 12.33, 16.55], [4.89, 12.32, 17.86], [4.89, 12.31, 34.24], [3.61, 10.83, 33.64], [2.33, 12.31, 32.76], [4.84, 10.83, 31.65], [1.2, 12.31, 30.8], [2.48, 10.83, 29.96], [0.01, 12.31, 28.93], [1.29, 10.84, 28.06], [2.57, 12.32, 27.17], [0.1, 10.84, 26.13], [3.76, 12.32, 25.25], [2.48, 10.84, 24.38], [0.0, 12.31, 23.35], [3.65, 10.85, 22.51], [2.34, 12.32, 21.64], [4.8, 10.82, 20.56], [1.11, 12.32, 19.69], [2.43, 10.86, 18.9], [4.89, 0.48, 34.24], [3.61, 13.79, 33.64], [2.33, 0.48, 32.76], [4.84, 13.79, 31.65], [1.2, 0.48, 30.8], [2.48, 13.79, 29.96], [0.01, 0.47, 28.93], [1.29, 13.8, 28.06], [2.57, 0.49, 27.17], [0.1, 13.8, 26.13], [3.76, 0.48, 25.25], [2.48, 13.79, 24.38], [0.0, 0.48, 23.36], [3.65, 13.78, 22.51], [2.39, 0.47, 21.69], [4.8, 13.81, 20.56], [1.19, 0.44, 19.79], [2.42, 13.77, 18.91], [4.89, 3.43, 34.24], [3.61, 1.96, 33.64], [2.33, 3.44, 32.76], [4.84, 1.96, 31.65], [1.2, 3.44, 30.8], [2.48, 1.96, 29.96], [0.01, 3.43, 28.93], [1.29, 1.96, 28.06], [2.57, 3.45, 27.17], [0.1, 1.96, 26.13], [3.76, 3.44, 25.25], [2.48, 1.96, 24.38], [4.93, 3.45, 23.33], [3.64, 1.98, 22.51], [2.36, 3.44, 21.58], [4.85, 1.93, 20.62], [1.16, 3.4, 19.6], [2.5, 1.84, 18.97], [4.89, 6.39, 34.24], [3.61, 4.92, 33.64], [2.33, 6.39, 32.76], [4.84, 4.92, 31.65], [1.2, 6.4, 30.8], [2.48, 4.92, 29.96], [0.01, 6.39, 28.93], [1.29, 4.92, 28.06], [2.57, 6.4, 27.17], [0.1, 4.92, 26.13], [3.76, 6.4, 25.25], [2.48, 4.92, 24.38], [4.93, 6.38, 23.33], [3.65, 4.92, 22.44], [2.36, 6.4, 21.58], [4.8, 4.92, 20.44], [1.17, 6.44, 19.6], [2.36, 4.91, 18.72], [4.89, 9.35, 34.24], [3.61, 7.87, 33.64], [2.33, 9.35, 32.76], [4.84, 7.87, 31.65], [1.2, 9.36, 30.8], [2.48, 7.88, 29.96], [0.01, 9.35, 28.93], [1.29, 7.88, 28.06], [2.57, 9.36, 27.17], [0.1, 7.88, 26.13], [3.76, 9.36, 25.25], [2.48, 7.88, 24.38], [0.0, 9.36, 23.36], [3.65, 7.86, 22.51], [2.39, 9.36, 21.69], [4.86, 7.9, 20.62], [1.19, 9.39, 19.78], [2.5, 8.0, 18.97]], "relaxed_positions_A": [[1.24, 14.79, 6.93], [3.69, 0.0, 6.93], [2.47, 2.47, 6.72], [0.0, 2.47, 7.72], [2.47, 1.24, 9.15], [2.47, 3.7, 9.15], [0.0, 0.0, 9.21], [4.93, 2.47, 10.28], [1.23, 0.0, 11.56], [3.7, 0.0, 11.56], [2.47, 2.47, 11.56], [0.0, 2.43, 12.81], [2.47, 1.23, 14.02], [2.46, 3.69, 13.94], [4.93, 14.78, 14.05], [0.0, 2.48, 15.28], [1.23, 0.05, 16.47], [3.72, 0.05, 16.51], [2.47, 2.52, 16.44], [4.86, 3.18, 17.92], [1.24, 4.93, 6.93], [3.69, 4.93, 6.93], [2.47, 7.4, 6.72], [0.0, 7.4, 7.72], [2.47, 6.17, 9.15], [2.47, 8.63, 9.15], [0.0, 4.93, 9.21], [4.93, 7.4, 10.28], [1.23, 4.93, 11.56], [3.7, 4.93, 11.56], [2.47, 7.4, 11.56], [0.0, 7.44, 12.81], [2.46, 6.18, 13.94], [2.47, 8.63, 14.02], [4.93, 4.93, 13.89], [0.0, 7.38, 15.28], [1.22, 4.93, 16.2], [3.67, 4.93, 16.19], [2.47, 7.34, 16.44], [-0.07, 6.67, 17.92], [1.24, 9.86, 6.93], [3.69, 9.86, 6.93], [2.47, 12.33, 6.72], [0.0, 12.33, 7.72], [2.47, 11.1, 9.15], [2.47, 13.56, 9.15], [0.0, 9.86, 9.21], [4.93, 12.33, 10.28], [1.23, 9.86, 11.56], [3.7, 9.86, 11.56], [2.47, 12.33, 11.56], [4.93, 12.33, 12.82], [2.47, 11.1, 14.07], [2.47, 13.56, 14.07], [4.93, 9.88, 14.05], [4.94, 12.33, 15.32], [1.23, 9.81, 16.47], [3.72, 9.82, 16.5], [2.47, 12.33, 16.56], [4.89, 12.32, 17.88], [4.91, 12.32, 34.29], [3.62, 10.84, 33.69], [2.35, 12.32, 32.81], [4.86, 10.84, 31.71], [1.22, 12.32, 30.85], [2.49, 10.84, 30.01], [0.03, 12.32, 28.98], [1.31, 10.84, 28.11], [2.58, 12.33, 27.22], [0.12, 10.84, 26.18], [3.78, 12.32, 25.3], [2.5, 10.84, 24.43], [0.0, 12.32, 23.38], [3.65, 10.85, 22.53], [2.33, 12.32, 21.68], [4.8, 10.82, 20.56], [1.12, 12.32, 19.72], [2.43, 10.86, 18.94], [4.91, 0.48, 34.29], [3.62, 13.8, 33.69], [2.35, 0.48, 32.81], [4.86, 13.8, 31.71], [1.22, 0.48, 30.85], [2.49, 13.8, 30.01], [0.03, 0.48, 28.98], [1.31, 13.8, 28.11], [2.58, 0.49, 27.22], [0.12, 13.8, 26.18], [3.78, 0.49, 25.3], [2.5, 13.8, 24.43], [0.0, 0.48, 23.39], [3.65, 13.79, 22.53], [2.37, 0.48, 21.71], [4.79, 13.82, 20.56], [1.19, 0.46, 19.8], [2.43, 13.79, 18.94], [4.91, 3.44, 34.29], [3.62, 1.96, 33.69], [2.35, 3.44, 32.81], [4.86, 1.96, 31.71], [1.22, 3.44, 30.85], [2.49, 1.96, 30.01], [0.03, 3.44, 28.98], [1.31, 1.97, 28.11], [2.58, 3.45, 27.22], [0.12, 1.97, 26.18], [3.78, 3.45, 25.3], [2.5, 1.96, 24.43], [4.93, 3.46, 23.38], [3.65, 1.98, 22.54], [2.34, 3.45, 21.66], [4.84, 1.93, 20.63], [1.18, 3.42, 19.69], [2.47, 1.88, 18.99], [4.91, 6.4, 34.29], [3.62, 4.92, 33.69], [2.35, 6.4, 32.81], [4.86, 4.92, 31.71], [1.22, 6.4, 30.85], [2.49, 4.92, 30.01], [0.03, 6.4, 28.98], [1.31, 4.93, 28.11], [2.58, 6.41, 27.22], [0.12, 4.93, 26.18], [3.78, 6.41, 25.3], [2.5, 4.92, 24.43], [4.93, 6.39, 23.38], [3.64, 4.92, 22.49], [2.34, 6.39, 21.66], [4.79, 4.92, 20.49], [1.18, 6.43, 19.69], [2.41, 4.92, 18.77], [4.91, 9.36, 34.29], [3.62, 7.88, 33.69], [2.35, 9.36, 32.81], [4.86, 7.88, 31.71], [1.22, 9.36, 30.85], [2.49, 7.88, 30.01], [0.03, 9.36, 28.98], [1.31, 7.89, 28.11], [2.58, 9.37, 27.22], [0.12, 7.89, 26.18], [3.78, 9.37, 25.3], [2.5, 7.88, 24.43], [0.0, 9.36, 23.39], [3.65, 7.87, 22.54], [2.37, 9.37, 21.71], [4.84, 7.92, 20.63], [1.19, 9.39, 19.8], [2.47, 7.97, 18.99]], "largest_force_eV_per_A": 0.079}, "run_times": ["structure search with the learned potential PET-MAD and D3 (150 atoms): 233 s on 16 vCPUs (AMD EPYC).", "r²SCAN+rVV10 relaxation of a slab in our DFT code, 7 runs (60 to 150 atoms): 102 to 1,123 s each on 16 vCPUs (AMD EPYC, Intel Xeon).", "r²SCAN+rVV10 single point of a slab in our DFT code, 7 runs (60 to 150 atoms): 42 to 564 s each on 16 vCPUs (AMD EPYC, Intel Xeon)."]}